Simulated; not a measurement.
{"formula": "Nd3Ni6Si2", "space_group": "Im-3m", "property": "electric field gradients and quadrupole couplings", "method": {"name": "r²SCAN", "program": "our DFT code", "known_error": "In our tests on 74 crystals, 83 quadrupole couplings of various elements lay typically 10% from the measured ones, and within 25% four times in five, though small ones can be far off."}, "notes": ["The gradients are for atoms at rest. Vzz is the tensor's principal value of largest size. A coupling is the size of eQVzz/h, for the isotope's tabulated quadrupole moment Q (Stone, IAEA, INDC(NDS)-0833, 2021).", "The gradient at Ni is less sure than the known error says. In our repeats of gradients over 0.3 × 10²¹ V/m² that passed our other checks, our DFT code's and VASP's sizes differed by over a quarter at 17 of 48 sites of Ni and 12 of 44 of Ir, against 4% of all others.", "In our tests on five metals of lanthanides with 4f in the core, each relaxed in both codes, our DFT code's and VASP's gradients at atoms other than the lanthanide and Pt differed by up to a quarter, and small ones and their asymmetries by more.", "Any hyperfine field from the 4f moments of Nd is left out.", "The remaining notes are on the crystal's structure and ground state.", "Nd is calculated as trivalent, with its 4f electrons held in the core, so their moment and levels are left out. Its PAW file is pslibrary's, regenerated with an added f projector that was set by agreement with VASP."], "caution": "Some of these results are doubtful; see the notes after them.", "structure": {"cell": {"a": 8.892}, "sites": [["Nd", "12e", 0.2869, 0, 0], ["Ni", "24h", 0, 0.3293, 0.3293], ["Si", "8c", 0.25, 0.25, 0.25]], "relaxed_in": "r²SCAN", "starting_structure": "a calculated one from the Materials Project"}, "values": {"sites": {"Nd": {"Vzz_1e21_V_per_m2": null}, "Ni": {"Vzz_1e21_V_per_m2": 1.35, "asymmetry": 0.35, "Vzz_axis": "along ⟨100⟩", "isotope": "61Ni", "quadrupole_coupling_size_MHz": 5.29, "highest_NQR_line_MHz": 2.69}, "Si": {"Vzz_1e21_V_per_m2": -1.73, "asymmetry": 0.0}}}, "ground_state": {"method": "r²SCAN", "program": "our DFT code", "energy_above_hull_meV_per_atom": 33, "magnetic_order_without_4f_moments": "none"}, "notes_on_the_results": {"notes": ["In 10²¹ V/m², Vzz comes out as +20.0 (asymmetry 0.00) at Nd. That isn't given as a value, since the 4f electrons are frozen as a round shell, which leaves out their own gradient.", "By Löwdin's projections, Ni's d orbitals hold 8.88 electrons, and dxy + dx²−y² − (dxz + dyz)/2 − dz² is +0.12, with z along the axis of Vzz. These counts move charge from anions to cations, so they compare only between sites with like neighbours, and to about 0.03 electron. A positive imbalance makes Vzz more positive, but uneven p orbitals, which aren't counted, often outweigh it.", "At Si, a coarser mesh of k-points may change the gradient by up to a quarter, or by 0.04 × 10²¹ V/m² where it is small."]}, "run_times": {"this_property": ["Our DFT code, r²SCAN single point with electric field gradients (22 atoms, 500 k-points): 19 s on 16 vCPUs (AMD EPYC).", "Our DFT code, r²SCAN single point with electric field gradients (22 atoms, 7×7×7 k-mesh): 30 s on 4 vCPUs (AMD EPYC).", "Our DFT code, r²SCAN single point (22 atoms, 7×7×7 k-mesh): 44 s on 4 vCPUs (AMD EPYC).", "Together these used 10 vCPU-minutes."]}}